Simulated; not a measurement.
{"formula": "Na2TlUCl6", "space_group": "R3", "property": "magnetic ground state among collinear orders", "method": {"name": "r²SCAN+U (U = 1 eV on uranium)", "program": "dft", "known_error": "On oxides and halides of Ce and uranium we have tested it on only two measured magnets, which are too few to give its error."}, "notes": ["The moments are spins alone, and a site's is that within a sphere whose radius is about 0.4 of its atom's shortest bond.", "The values with spin–orbit coupling rest on a further run, with no atom moved and the spins started along c. All the others leave it out. A small change in an actinide's spin doesn't show that the coupling matters little.", "The moments on uranium are the spins alone, without the orbital moment, which opposes the spin and is usually as large or larger. The real moments on uranium, and their order, may be quite different, or they may vanish.", "In our tests on UO₂, CeO₂ and CeF₃, the gap in r²SCAN+U was about 1 to 3 eV too narrow (against the measured gaps in Chen and Kaltsoyannis, J. Phys. Chem. C 126, 11426, 2022; Lukens et al., Chemical Science, 2023; and Itoh et al., Journal of Luminescence, 2009).", "With spin–orbit coupling a gap in r²SCAN+U is usually too narrow, so it needn't be nearer the real one than the gap without."], "caution": "Some of these results are doubtful; see the notes after them.", "structure": {"cell": {"a": 7.254, "c": 19.446}, "sites": [["Na", "3a", 0, 0, 0], ["Na", "3a", 0, 0, 0.4871], ["Tl", "3a", 0, 0, 0.2061], ["U", "3a", 0, 0, 0.686], ["Cl", "9b", 0.0118, 0.3468, 0.7521], ["Cl", "9b", 0.0203, 0.602, 0.2574]], "relaxed_in": "r²SCAN+U (U = 1 eV on uranium)", "starting_structure": "a calculated one from the Alexandria database"}, "values": {"magnetic_order": "ferromagnetic", "kind_of_order_is_decided_in_this_method": false, "net_moment_μB_per_formula_unit": 3.0, "magnetisation_T": 0.12, "site_moments_μB": {"U": 2.72}, "with_spin_orbit": {"sizes_of_spin_moments_μB": {"U": 2.61}, "net_spin_moment_μB_per_formula_unit": 2.9}, "without_it_on_the_same_k_points": {"sizes_of_spin_moments_μB": {"U": 2.72}, "net_spin_moment_μB_per_formula_unit": 3.0}, "list_of_orders": [{"order": "parallel spins", "energy_meV_per_magnetic_atom": 0}, {"order": "spins opposed in none of the U–U pairs at 7.25 Å and all at 7.72 Å", "energy_meV_per_magnetic_atom": 0.1}, {"order": "spins opposed in 2/3 of the U–U pairs at 7.25 Å and 1/3 at 7.72 Å", "energy_meV_per_magnetic_atom": 0.1}, {"order": "spins opposed in 2/3 of the U–U pairs at 7.25 Å and 2/3 at 7.72 Å", "energy_meV_per_magnetic_atom": 0.1}]}, "ground_state": {"method": "r²SCAN+U", "program": "dft", "energy_above_hull_meV_per_atom": 43}, "notes_on_the_results": {"notes": ["By their coarse meshes of k-points, the list's energies can be several meV off.", "The magnetic order is undecided, since the lowest states are too close to rank with confidence. One of them has opposed spins and no net moment, and the values are for another. The spins lie 7.3 Å or more apart and hardly couple, so they would be paramagnetic at all but the lowest temperatures.", "This is the lowest state found from five collinear starts. The list's distances and energies, per U, are from rougher runs with fewer k-points, on the structure relaxed from parallel spins. With the full k-points, and relaxed only where that promised a gain, the best other state lies within 0.1 meV per U of it. The list leaves out the state without moments, which lies at +2841.", "The electrons with a U may settle in several states, and this is the lowest that a search found in this cell. A run that starts from free atoms' orbitals, with high parallel spins, ends instead in a metal. That lies 74 meV per atom above the lowest state that a search of the orbitals finds, with both on a starting guess that a learned potential had relaxed and DFT hadn't."]}}